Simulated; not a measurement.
{"step": "CH3CH2I* → CH3CHI* + H*", "covered_by": "CO*, 12 in the cell, or 10.7 a nm²", "face": "Mo(110)", "about": "Part of a network of reactions for the thermal atomic layer deposition of Mo on itself. The slab was cut from the crystal at rev-vdW-DF2's lattice (a = 3.149 Å), and is 6.7 Å thick, with its lowest 50% of atoms held. In rev-vdW-DF2's tests of this slab with Cl, CO and an adatom, a finer k-mesh than the energies' moved an energy of adsorption by up to 0.03 eV (1.5%), a wider cell (where the site was the same) by 0.02 eV (0.8%), and more held layers by 0.02 eV (0.9%), where the percentages are of those energies' mean size. ", "method": "Plane-wave PAW DFT in our DFT code. rev-vdW-DF2 made the structures and vibrations, from starts that learned potentials proposed, and r²SCAN+rVV10, optB88-vdW and RPBE are single points on those structures. optB88-vdW is close kin to rev-vdW-DF2, so their agreement shows little. RPBE has no dispersion, so it binds large fragments too weakly, to the slab and to each other. A star marks what is adsorbed. Energies are electronic, with no zero-point energy unless they say so. PET-MAD ran with D3 dispersion. The slab is Mo64, with its lowest 32 atoms held, in a cell of 1.12 nm² by 25 Å, with a dipole correction. Its k-mesh is 2×2 shifted for structures and 3×3 for energies, which are extrapolated from a Gaussian smearing of 0.2 eV. Each energy had a search for lower electronic states. rev-vdW-DF2's also tested for a magnet, and the other methods have spin only where it found one. In a bond or a structure the slab's atoms are marked (s) and the layer's (l), and z is from the slab's highest atom under the layer alone. Atoms count as bonded within 1.22 times the sum of their covalent radii plus 0.1 Å, and hollows of different stacking aren't told apart. Wavenumbers are with the slab held still, so by the reduced mass the stretch of a bond to one of its atoms is too low, by up to about half where that atom is much the lighter. The layer is held still too, so the stretch of a heavy atom's bond to one of its light atoms can be several times too low. The layer's copies are spectators, and whatever the equation names is added to them. Every structure has that same count, which stay whole on the slab but are arranged anew, and its energy is taken against the layer alone, as its own search arranged it, which needn't be the lowest way. What is added can squeeze the spectators into the rest of a small cell, which can cost more than on a wide face at this coverage. Only a metal atom that is added, bare or in a complex, may bond to spectators, and not if one of its ligands is their like. Any other bond to one counts as another species, and so as another step. Whether such a layer would form, or last at a process's temperature, isn't tested here. Each reactant and product is at its lowest found, in a cell of its own with the whole layer.", "the_layer_alone_in_rev-vdW-DF2": {"copies_by_their_bonds": {"C to 1 Mo": 8, "C to 3 Mo": 4}}, "search": "The learned potential PET-MAD began 18 scans and 40 guesses with the bonds half made, tried tops in 80 further arrangements of the spectators, and refined the lowest. DFT tried 3 of its lowest paths, and a lower one may exist. Moves between sites, of the spectators too, are taken to be faster than the step.", "known_errors": ["Against 15 barriers of small molecules on Ru, Rh, Ir and NiAl, derived from measurements (three are those of functionals that match molecular beams, one of them RPBE), the mean absolute error was 0.41 eV (46% of the mean size) in rev-vdW-DF2, 0.50 (55%) in r²SCAN+rVV10, 0.35 (39%) in optB88-vdW and 0.16 (18%) in RPBE. On average rev-vdW-DF2 put the 7 from the gas 0.56 eV (77%) too low, the 5 splittings on the surface 0.29 eV (31%) too low and the 3 recombinations 0.28 eV (22%) too high. In rev-vdW-DF2, 29 differences between them of over 0.2 eV (0.87 on average) were 58% off, and 86% had the right sign. So rev-vdW-DF2 missed our pass mark (0.2 eV and 25%, with differences under 50% off and 85% right in sign). RPBE met it. Trends between faces are barely tested. No measured case had a halogen, a precursor or a large ligand, or was on Mo or a silicide.", "That check is of clean faces. Among spectators only two values were checked, water's binding among O on Ru and CO's barrier to burning among O on Rh (with 0.44 of a layer, against the measured 0.5), and the mean absolute error was 0.18 eV (20% of the mean size) in rev-vdW-DF2, 0.33 (37%) in r²SCAN+rVV10, 0.18 (21%) in optB88-vdW and 0.27 (30%) in RPBE. These are too few for a pass.", "A lower arrangement may exist. A fragment that is no step's reactant has seldom had such a start.", "Of 161 random states and tops on covered faces, a search twice as long from another seed found one lower by over 0.1 eV for 29 (18%), by 1.12 eV at most, and only a higher one for 25. It found one for 1 of the 2 that had none.", "In 14 random cases with no spin in the narrower cells, VASP's r²SCAN+rVV10 gave the saddles' heights over their two ends within 0.008 eV of this program's on average (1.0% of their mean size), and 0.04 eV at worst."], "outcome": "The top is a saddle that was converged on DFT's forces, with a negative curvature along its mode. DFT relaxations from its two sides gave the structures before and after it. Those could stop at 0.05 eV/Å, so either may be a shelf and no true minimum.", "top_above_the_reactants_eV": {"covered": {"rev-vdW-DF2": 1.52, "r²SCAN+rVV10": 1.55, "optB88-vdW": 1.63, "RPBE": 2.21, "range": "0.69 eV, 40% of their mean size (0.11 eV without RPBE)"}}, "top_above_the_free_molecule_eV": {"covered": {"rev-vdW-DF2": 1.08, "r²SCAN+rVV10": 0.89, "optB88-vdW": 1.28, "RPBE": 3.49, "range": "2.60 eV, 154% of their mean size (0.39 eV without RPBE)", "signs": "agree"}}, "top_above_the_products_eV": {"covered": {"rev-vdW-DF2": 0.64, "r²SCAN+rVV10": 0.72, "optB88-vdW": 0.67, "RPBE": 0.58, "range": "0.14 eV, 21% of their mean size (0.08 eV without RPBE)"}}, "reaction_energy_eV": {"covered": {"rev-vdW-DF2": 0.88, "r²SCAN+rVV10": 0.82, "optB88-vdW": 0.96, "RPBE": 1.63, "range": "0.81 eV, 76% of their mean size (0.14 eV without RPBE)", "signs": "agree"}}, "rates": {"about": "By transition-state theory, at kT/h over the highest in free energy of the top and the two sides, with no tunnelling, diffusion or count of equivalent paths. Where two fragments meet, a constant is per site, and is to be multiplied by both coverages. The adsorbate's atoms vibrate harmonically on a rigid slab, with imaginary modes and those under 50 cm⁻¹ raised to that, which understates the entropy of what is loosely bound. They leave out the layer's own vibrations and the entropy of its arrangements.", "°C": [200, 300, 400], "forward": {"rev-vdW-DF2_zero_point_change_to_the_top_eV": -0.17, "rev-vdW-DF2_prefactor_over_the_top_at_300_°C_per_s": "8.9e+11", "log10_rate_constant_per_s": {"rev-vdW-DF2": [-2.5, 0.1, 1.9], "r²SCAN+rVV10": [-2.8, -0.2, 1.6], "optB88-vdW": [-3.7, -0.9, 1.0], "RPBE": [-9.9, -6.1, -3.3], "range": [7.4, 6.2, 5.2], "range_without_RPBE": [1.2, 1.0, 0.9]}}, "backward": {"rev-vdW-DF2_zero_point_change_to_the_top_eV": -0.06, "rev-vdW-DF2_prefactor_over_the_top_at_300_°C_per_s": "1.4e+13", "log10_rate_constant_per_s": {"rev-vdW-DF2": [7.0, 8.1, 8.9], "r²SCAN+rVV10": [6.0, 7.3, 8.3], "optB88-vdW": [6.7, 7.9, 8.7], "RPBE": [7.6, 8.6, 9.3], "range": [1.6, 1.3, 1.0], "range_without_RPBE": [1.0, 0.8, 0.6]}}, "from_the_gas": {"about": "Of an ideal gas that is trapped at every collision, and then either leaves or takes this step, on 15 sites a nm². It assumes a free way to where the path begins, which may be a ready hole in the layer, so the real chance may be orders of magnitude lower.", "collisions_per_site_and_s_at_10_Pa": [6500.0, 5900.0, 5400.0], "log10_chance_per_collision_if_the_way_in_is_free": {"rev-vdW-DF2": [-15.6, -13.6, -12.2], "r²SCAN+rVV10": [-13.6, -12.0, -10.8], "optB88-vdW": [-17.7, -15.4, -13.7], "RPBE": [-41.2, -34.8, -30.2], "range": [27.6, 22.8, 19.4], "range_without_RPBE": [4.1, 3.4, 2.9]}}}, "in_rev-vdW-DF2": {"apart": {"CH3CH2I*": "I to 2 Mo", "CH3CHI*": "C to 1 Mo; I to 3 Mo", "H*": "H to 3 Mo"}, "along_the_path": {"before": {"eV_against_the_top_on_the_structures_mesh": -1.3, "parting_C5–H6_Å": 1.09, "bonded": "I to 2 Mo"}, "top": {"eV_against_the_top_on_the_structures_mesh": 0.0, "parting_C5–H6_Å": 1.55, "bonded": "C to 1 Mo; H to 2 Mo; I to 3 Mo"}, "after": {"eV_against_the_top_on_the_structures_mesh": -0.28, "parting_C5–H6_Å": 2.29, "bonded": "C to 1 Mo; H to 3 Mo; I to 3 Mo"}}, "at_the_top": {"bonds_to_the_slab_Å": {"C5–Mo(s)": [2.36], "H6–Mo(s)": [1.84, 2.15], "I8–Mo(s)": [2.76, 2.82, 3.37]}, "own_bonds_Å": {"C1–H2": 1.1, "C1–H3": 1.1, "C1–H4": 1.09, "C1–C5": 1.51, "C5–H7": 1.09, "C5–I8": 2.25}, "bader_charge_e": -0.02, "bader_charges_e": {"C1": 0.03, "H2": 0.03, "H3": 0.07, "H4": 0.07, "C5": -0.38, "H6": -0.13, "H7": 0.12, "I8": 0.18}, "work_function_eV": {"the_layer_alone": 6.63, "with_it": 6.03}, "wavenumbers_cm-1": "871i 96 106 126 165 204 257 297 324 362 501 918 967 1019 1043 1216 1364 1420 1436 1581 2952 3013 3026 3094", "to_the_nearest_spectators_Å": ["H7–O(l) 2.14", "H4–O(l) 2.31", "H6–C(l) 2.31"], "structure_Å": "C1 0.00 0.00 3.65; H2 -0.30 0.61 4.52; H3 -0.36 -1.02 3.84; H4 1.09 -0.01 3.60; C5 -0.68 0.52 2.40; H6 -0.21 -0.60 1.44; H7 -1.76 0.52 2.58; I8 -0.40 2.75 2.39; Mo(s) -0.95 0.38 0.06; Mo(s) -0.06 -2.18 0.00; Mo(s) -1.88 2.97 0.00; Mo(s) 0.82 2.92 -0.07; O(l) -3.03 -1.16 2.96; O(l) 2.89 -1.35 3.03; C(l) 0.29 -2.81 1.89"}}, "notes": ["The clean face's top is no saddle.", "In RPBE the reactant lies above the free molecule at this structure, so barriers and rates from that state mean little there."], "doubts": ["Some of these results are doubtful; see the notes after them."], "notes_on_the_results": {"doubts": ["In rev-vdW-DF2 2 of 5 starts of CH3CHI* didn't stay as they were."]}, "run_times": ["a search for a fragment's layers with the learned potential PET-MAD (104 atoms): 2,762 s on 16 vCPUs (AMD EPYC).", "anneals by molecular dynamics, and relaxations with a learned potential, and not DFT (88 atoms): 91 s on one shared H100.", "relaxations with a learned potential, and not DFT (88 atoms): 1 s on one shared H100.", "rev-vdW-DF2 relaxation of a slab in our DFT code, 4 runs (88 atoms): 81 to 189 s each on 16 vCPUs (AMD EPYC).", "rev-vdW-DF2 single point on a slab in our DFT code, with a search for lower electronic states, 4 runs (88 to 96 atoms): 43 to 470 s each on 16 vCPUs (AMD EPYC, Intel Xeon).", "a search for a fragment's poses with the learned potential PET-MAD (72 atoms): 280 s on 16 vCPUs (AMD EPYC).", "a search for a step's saddles with the learned potential PET-MAD, 2 runs (72 to 96 atoms): 729 to 2,704 s each on 16 vCPUs (AMD EPYC, Intel Xeon).", "a search for a fragment's poses among spectators with the learned potential PET-MAD (96 atoms): 619 s on 16 vCPUs (Intel Xeon).", "rev-vdW-DF2 search for a saddle and its ends in our DFT code, with the learned potential PET-MAD choosing the steps (96 atoms): 1,387 s on 16 vCPUs (Intel Xeon).", "r²SCAN+rVV10 single point on a slab in our DFT code, with a search for lower electronic states, 2 runs (88 to 96 atoms): 193 to 214 s each on 16 vCPUs (AMD EPYC).", "optB88-vdW single point on a slab in our DFT code, with a search for lower electronic states, 2 runs (88 to 96 atoms): 65 to 99 s each on 16 vCPUs (AMD EPYC, Intel Xeon).", "RPBE single point on a slab in our DFT code, with a search for lower electronic states, 2 runs (88 to 96 atoms): 53 to 198 s each on 16 vCPUs (AMD EPYC, Intel Xeon).", "rev-vdW-DF2 force constants of an adsorbate by finite differences in our DFT code, 2 runs (96 atoms): 507 to 1,408 s each on 16 vCPUs (AMD EPYC, Intel Xeon)."]}